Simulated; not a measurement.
{"formula": "AuF3", "space_group": "P6_122", "property": "lattice thermal conductivity", "of": {"temperature_K": 600}, "method": {"name": "the phonons' Boltzmann equation by relaxation times, with three-phonon and isotope scattering, and wave-like tunnelling between branches, on forces from r²SCAN+rVV10", "program": "The DFT code and phono3py 4.13, with our own scripts for the force constants", "known_error": "In our tests near 300 K, some in PBEsol, crystals that were too anharmonic for this method or had imaginary modes came out at 0.3 to 4 times the measured value."}, "notes": ["An element's sites are numbered in the order in which the structure lists them.", "The values leave out spin–orbit coupling.", "The remaining notes are on the crystal's structure and ground state.", "In our tests on compounds of Rh, Ir, Pd, Pt or Au with oxygen or a halogen, the gap in r²SCAN+rVV10 was typically 30 to 50% narrower than HSE06's, which may itself be too wide.", "With spin–orbit coupling a gap in r²SCAN+rVV10 is usually too narrow, so it needn't be nearer the real one than the gap without."], "caution": "Some of these results are doubtful; see the notes after them.", "structure": {"cell": {"a": 4.981, "c": 16.574}, "sites": [["Au", "6b", 0.235, 0.47, 0.25], ["F", "6a", 0.1426, 0, 0], ["F", "12c", 0.2214, 0.5414, 0.6623]], "relaxed_in": "r²SCAN+rVV10", "starting_structure": "a calculated one from the Materials Project"}, "values": {"conductivity_W_per_m_K": null}, "ground_state": {"method": "r²SCAN+rVV10", "program": "dft", "energy_above_hull_meV_per_atom": 0, "magnetic_order": "none"}, "notes_on_the_results": {"notes": ["The conductivity isn't settled, since the fitted force constants give imaginary phonons, among them one of 9i cm⁻¹ at Γ, moving the atoms mostly perpendicular to c, with 61% of its kinetic energy on Au and 39% on F (24% on F2 and 15% on F1), which may be the fit's error or a real instability.", "With the imaginary modes simply left out, phono3py gives 0.69 W/(m K) at 600 K, as a mean over directions, with principal values from 0.44 to 1.2. That is by relaxation times and tunnelling, and without four-phonon scattering. It may be far off, and counts as no value. In our test in DFT, five real crystals with modes of up to 110i cm⁻¹ came out at 0.3 to 1.9 times their measured conductivities.", "Its harmonic spectrum, by frozen waves, leaves it unsettled whether any mode is imaginary. The lowest came out at 7i cm⁻¹ at Γ."]}, "run_times": {"this_property": ["Drawing of randomly displaced supercells: 2 s on 4 vCPUs (AMD EPYC).", "r²SCAN+rVV10 single point, 62 runs: from 7 s (72 atoms, 3 k-points) to 42 s (120 atoms, 3 k-points) on 16 vCPUs, summing to 16 min.", "r²SCAN DFPT permittivity and Born charges with their ground state (24 atoms, 72 k-points, further k-points of its own for the field's response): 30 s on 16 vCPUs (AMD EPYC).", "phono3py, harmonic phonons, after a fit of force constants to given forces (24 atoms, 243 q-points): 78 s on 16 vCPUs (AMD EPYC).", "phono3py, phonon Boltzmann transport by relaxation times with three-phonon scattering, after a fit of force constants to given forces (24 atoms, 243 q-points): 1.9 min on 16 vCPUs (AMD EPYC).", "Together these used 5.4 vCPU-hours."]}}